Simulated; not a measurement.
{"formula": "Nb2Pd3Se8", "space_group": "Pbam", "property": "band gap", "method": {"name": "HSE06, without phonons or spin–orbit coupling, but for the values that name the coupling", "program": "dft", "known_error": "In our tests on nine compounds of Pd, Pt or Ir without moments, none an oxide, fluoride or chloride, HSE06 missed the measured gap by 0.3 eV on average, either way."}, "notes": ["HSE06's band edges were sought on its k-mesh, at points where the ground state's bands lie at or near their edges, and where its own levels pointed to a narrower gap. So a place that symmetry doesn't fix is usually taken from those bands, and is only rough.", "Coordinates of k are in the reciprocal axes of the conventional cell."], "structure": {"cell": {"a": 11.029, "b": 15.384, "c": 3.592}, "sites": [["Pd", "2a", 0, 0, 0], ["Pd", "4g", 0.1398, 0.2776, 0], ["Nb", "4h", 0.2, 0.8776, 0.5], ["Se", "4g", 0.0316, 0.8427, 0], ["Se", "4g", 0.2227, 0.0011, 0], ["Se", "4h", 0.0672, 0.3756, 0.5], ["Se", "4h", 0.2341, 0.7131, 0.5]], "relaxed_in": "r²SCAN", "starting_structure": "a calculated one from the Materials Project"}, "values": {"band_gap_eV": 1.01, "gap_type": "indirect", "valence_top_at": "near k = (0, 0.44, 0)", "conduction_bottom_at": "Γ", "least_direct_gap_eV": 1.08, "least_direct_gap_at": "Γ", "band_gap_with_spin_orbit_eV": 1.01}, "ground_state": {"method": "r²SCAN", "program": "dft", "energy_above_hull_meV_per_atom": 0, "band_gap_eV": 0.7, "magnetic_order": "none"}, "notes_on_the_results": {"notes": ["At their nearest, the two edges' k-points lie 0.18 Å⁻¹ apart.", "Spin–orbit coupling doesn't change the gap in r²SCAN on this structure, and so is taken not to change HSE06's."]}, "run_times": {"this_property": ["HSE06 single point with band energies (26 atoms, 24 k-points, bands at 8 k-points): 69 s on 32 vCPUs (AMD EPYC).", "HSE06 single point (26 atoms, 24 k-points): 4.3 min on 32 vCPUs (AMD EPYC).", "r²SCAN+SOC single point with band energies (26 atoms, 24 k-points, with a search for the band edges over many further k-points): 67 s on 16 vCPUs (AMD EPYC).", "Together these used 3.2 vCPU-hours.", "Of these, the runs added for a study of the band edges with spin–orbit coupling (methods run: r²SCAN+SOC) used 18 vCPU-minutes.", "A calculation may also rest on runs that weren't added for it."]}}